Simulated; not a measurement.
{"formula": "MgCr3O9", "space_group": "Cc", "property": "surface energy and band edges", "of": {"face": "(1 1 -2)", "terminations": ["half a plane of O, with MgO at 0.29 Å and CrO at 0.97 Å beneath it as cut", "O, with O at 0.29 Å, half a plane of O at 0.37 Å and CrO at 0.82 Å beneath it as cut"]}, "method": {"name": "r²SCAN+U (U = 1 eV on Cr) on a slab, with HSE06 for the band edges that are marked so", "program": "dft", "known_error": "Magnets with a gap are untested, and on ten faces of other crystals ionisation energies were on average 0.8 eV too low in r²SCAN and 0.4 eV off in HSE06, and up to 1.7 and 1.1 too low. No slab in those tests had a U."}, "notes": ["The slab was started in the crystal's magnetic order, and no other was tried at the face.", "The band edges are the crystal's own, and leave out the face's states in the gap, which either side may hold.", "The moments are sizes, for each element's outermost atoms, however deep those lie. Each is within a sphere whose radius is about 0.4 of its atom's shortest bond, so a change in that bond at the face changes the value by that alone.", "The cut isn't flat, but goes round some atoms.", "The cut breaks 5.0 Mg–O (2.05 to 2.12 Å) and 2.0 Cr–O (1.81 to 1.82 Å) bonds per nm², for the two new faces together.", "The slab's two sides differ, so its energy and stress are their means, and any pair of numbers is in the order of the terminations.", "The slab is bare and stoichiometric. A learned potential (PET-OMat) chose its cut and starting positions, from which r²SCAN+U relaxed it, with its middle held. A reconstruction may have been missed.", "The remaining notes are on the crystal's structure and ground state.", "r²SCAN+U can choose the wrong magnetic order, or give one to a crystal that really has none."], "caution": "Some of these results are doubtful; see the notes after them.", "structure": {"cell": {"a": 14.083, "b": 6.936, "c": 10.163, "beta": 126.91}, "sites": [["Mg", "4a", 0, 0.2337, 0], ["Cr", "4a", 0.1297, 0.4167, 0.8209], ["Cr", "4a", 0.2606, 0.0494, 0.7687], ["Cr", "4a", 0.3686, 0.3981, 0.6799], ["O", "4a", 0.0296, 0.342, 0.8394], ["O", "4a", 0.0873, 0.4638, 0.1574], ["O", "4a", 0.1438, 0.0447, 0.1061], ["O", "4a", 0.2301, 0.4429, 0.4925], ["O", "4a", 0.2238, 0.2151, 0.8529], ["O", "4a", 0.3397, 0.1154, 0.4012], ["O", "4a", 0.3443, 0.1567, 0.7219], ["O", "4a", 0.3878, 0.4639, 0.3212], ["O", "4a", 0.4733, 0.3916, 0.659]], "relaxed_in": "r²SCAN+U (U = 1 eV on Cr)", "starting_structure": "a calculated one from the Alexandria database", "slab": {"atoms": 130, "thickness_A": 19.9, "surface_cell": {"a": 7.85, "b": 13.23, "gamma": 73.5}}}, "values": {"mean_surface_energy_J_per_m2": 0.38, "ionisation_energy_eV": [6.29, 7.34], "electron_affinity_eV": [5.4, 6.45], "ionisation_energy_hse06_eV": [7.26, 8.32], "electron_affinity_hse06_eV": [5.0, 6.07], "filled_surface_states_above_valence_top_eV": 0.46, "mean_tensile_surface_stress_averaged_over_directions_N_per_m": 0.0, "outer_atoms_move_out_from_slab_middle_A": [{"O": -0.23}, {"O": -0.03}], "moment_within_spheres_of_topmost_atoms_μB": [{"Cr": 1.4}, {"Cr": 0.02}], "their_moment_within_spheres_in_the_crystal_μB": [{"Cr": 0.65}, {"Cr": 0.65}]}, "ground_state": {"method": "r²SCAN+U", "program": "dft", "energy_above_hull_meV_per_atom": 113, "magnetic_order": "antiferromagnetic"}, "notes_on_the_results": {"notes": ["Those differ slightly, which adds to the error of any difference between the runs, and can by itself fail a check.", "Relaxing forms new Cr–O bonds of 1.71 Å in place of severed ones.", "It moves O atoms by up to 1.2 Å, so the values are of a face that has rearranged, and may no longer end as it was cut.", "The slab has a gap of at most 0.3 eV. That may be because its faces have states of their own or charge passes between them, but also because its d or f electrons have filled other orbitals than in the crystal, so all its values are doubtful.", "In HSE06 the crystal and the slab may have their open shells in different states, so its band edges are less sure.", "In the slab's middle, the orbitals that have a U started from the crystal's own filling. Near its faces they went on from a thinner slab's, which had started from that too. The free atoms were slightly shaken. Some or all of the outer Cr ions ended in another filling than the crystal's. The outer ions' other fillings weren't searched, and one may lie lower.", "Another cut of this face, which the learned potential puts about as low or lower, wasn't calculated to the end or failed a check.", "The remaining notes are on the crystal's structure and ground state.", "In our tests on oxides of tetravalent or pentavalent Cr, so narrow a gap in r²SCAN with a U was typically a quarter of HSE06's. So it may be several times too narrow, though the only one that we could set against measurement was too wide."]}, "run_times": {"this_property": ["The learned potential PET-OMat, first guess at the structure, which DFT may not use (26 atoms): 19 s on 4 vCPUs (Intel Xeon).", "The learned potential PET-OMat, screening and relaxations of candidate slabs, 5 runs: from 2.8 min (at most 96 atoms, 1 face) to 11 min (at most 96 atoms, 12 faces) on 16 vCPUs, summing to 26 min.", "r²SCAN+U single point, 11 runs (spin-polarised): from 28 s (26 atoms, 108 k-points) to 13 min (130 atoms, 12 k-points, cell with vacuum) on 16 vCPUs, summing to 38 min.", "r²SCAN+U relaxation in a fixed cell, 5 runs (spin-polarised): from 1.7 min (26 atoms, 108 k-points, 8 steps) to 17 min (130 atoms, 6 k-points, cell with vacuum, 10 steps) on 16 vCPUs, summing to 28 min.", "r²SCAN+U single point, 4 runs (130 atoms, spin-polarised, cell with vacuum): from 2.6 h to 3.7 h (both of those: 12 k-points) on 32 vCPUs, summing to 13 h.", "r²SCAN+U single point, out of memory (130 atoms, 35 k-points, spin-polarised, cell with vacuum): 24 s on 32 vCPUs (Intel Xeon).", "r²SCAN+U single point with band energies, 3 runs (spin-polarised): from 9 s (26 atoms, 18 k-points, bands at 1 k-point) to 15 min (130 atoms, 12 k-points, bands at 17 k-points, cell with vacuum) on 16 vCPUs, summing to 16 min.", "HSE06 single point (26 atoms, 18 k-points, spin-polarised): 64 s on 16 vCPUs (Intel Xeon).", "HSE06 single point (78 atoms, 6 k-points, spin-polarised, cell with vacuum): 5.8 h on 32 vCPUs (Intel Xeon).", "r²SCAN+U single point, with its SCF unconverged (130 atoms, 12 k-points, spin-polarised, cell with vacuum): 2.4 h on 32 vCPUs (Intel Xeon).", "Together these used 704 vCPU-hours.", "These runs were for 5 cuts of its faces together."]}}